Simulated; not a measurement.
{"defect": "a regular Si atom, as a place where a carrier may trap itself", "place": "2.8 Å into the amorphous SiO₂ from interface 1, Si(001) under nitrided SiO₂", "stack": "nitrided SiO₂ on Si(001)", "series": ["regular sites of one stack as traps, in a stack of nitrided SiO₂ on Si(001)"], "model": "The clean cell has 262 atoms and is 12.2 × 12.2 Å in the plane. It repeats 18 Å of Si and 12 Å of amorphous SiO₂, with no vacuum. In the plane the Si has r²SCAN's lattice constant (a = 5.444 Å). The film is one small, fully bonded network of about 2.3 g/cm³, which stands in for the glass. It has six N atoms near interface 1 and three near interface 2, but its band edges and permittivity are taken as the pure oxide's. The channel's atoms with one, two and three bonds to O or N number 4, 4 and 2 at interface 1, and 4, 6 and 1 at interface 2. The cell is one of 48 networks that were annealed by switching bonds under a model of springs, with five H atoms on chosen sorts of site. The learned potential PET-MAD relaxed the lowest, and r²SCAN chose among eight for a low energy, a clean gap, a small field in the channel and a usual density. The cell was aged until 47 anneals and pushes with PET-MAD proposed nothing that r²SCAN put 0.01 eV lower. r²SCAN then relaxed its atoms and its period. A real interface has many local structures, and this is only one.", "method": "Plane-wave PAW DFT in our DFT code, with waves that fade out about a cutoff of 510 eV and end at 561, the one k-point (¼, ¼, ¼) and 0.01 eV of Gaussian smearing. The meta-GGA r²SCAN and the screened hybrid HSE06 each relaxed all the atoms, at a fixed lattice. The learned potential PET-MAD, which knows no charge, relaxed 40 starts near this site and proposed 8 forms. Rough neutral single points, and then the relaxed states' orbitals, suggested which charges could be stable with the Fermi level between about -1.6 and 2.7 eV on HSE06's scale below. No charge past ±4 was tried, nor past ±2 in a cell that differs from the clean one only by an O atom or an added H. r²SCAN relaxed the likeliest forms, and some that were built by rule, with the charge 0 or −1. In each charge that it held, it also relaxed any new form among the lowest two that another learned potential found from those forms and 32 or more distortions. That search had two rounds, whose starts and forms are counted together, repeats included. The second had more and other distortions, and handed up to twice as many forms to r²SCAN. HSE06 relaxed the lowest of them and further starts, with the charge 0 or −1. Each charge's lowest state was then solved again, in every functional, with a free spin and a search for lower electronic states. A charge counts only if it stays at the defect. Its periodic images are removed by this study's own solution of Komsa and Pasquarello's model, with a Gaussian charge and a fitted dipole between layers of calculated permittivity, lined up at the far atoms. As a check, HSE06 relaxed each state again in a cell of twice the area, without that search. A layer's band edges are calculated apart, in the same functional on a k-mesh, and lined up by the potential at its inner atoms. They are the bulk material's, and lack a thin layer's confinement, though a monolayer's are those of the lone sheet. A crystal's have r²SCAN's shift from spin–orbit coupling, which nothing else has, and a glass's lie in the tails of its bands. No energy has vibrations or temperature.", "known_errors": "Against 10 measured levels of dangling bonds at Si and SiC under SiO₂, HSE06 was 0.58 eV off on average (28% of the gap). That failed our check, as it did no better between like cases than predicting no change. On Si its +1/0 levels were on average 0.31 eV too low (28%), and its 0/−1 levels 0.13 eV too high (12%). On SiC those of a C adatom over a second-layer C, which may not be the measured centre, were 2.01 eV too high (62%). Against 46 measured levels of main-group defects in bulk crystals, placed in the middle of such stacks' channels, HSE06 gave a value for 43, and was 0.13 eV off on average (7% of the gap). That missed our marks, but beat predicting no change between like cases. Against 24 measured levels of transition metals placed likewise, HSE06 was 0.18 eV off on average (13% of the gap). That passed our check. Against 9 measured levels in insulators, which are less surely assigned, HSE06 gave a value for 7, and was 0.54 eV off on average (8% of the insulator's calculated gap), mostly too low. That missed our marks, but beat predicting no change between like cases. Against 36 measured valence offsets at insulators, HSE06 was 0.73 eV off on average (36% of their size), mostly too low. That missed our marks, but beat predicting no change between like cases. HSE06's isotropic hyperfine couplings were a median of 22% from 9 measured ones. That missed our marks, but beat predicting no change between like cases. A 4×4 k-mesh moved r²SCAN's formation energies of seven defects by up to 0.03 eV (about 1%) in a stack on Si that is 12 Å wide, and a Si vacancy's by 0.18 eV (about 5%) in one of 11 Å. The search for forms had one round unless the method says two, and it can miss a lower one, above all in a glass. After one round, a harder search put some charge over 0.1 eV lower in r²SCAN in 18 of 70 random defects, by 0.55 eV on average (19% of those formation energies) and up to 1.3. After two, a third round did so in 8 of 50 others, by 0.47 eV on average (23% of those formation energies) and up to 1.0. A state with fewer than two unpaired electrons had our DFT code's light search for lower electronic states, and its standard one lowered none of 180 such states. In 139 defects, VASP's r²SCAN levels on the same structures differed by 0.02 eV on average (0.8% of the first layer's HSE06 gap).", "notes": ["The clean stack has this site as it stands, so the formation energies are only those of charging or reshaping it.", "None of the other charges that were tried gave HSE06 a deep level in that range. This cell can't show a shallow level.", "The defect may have further levels in its own layer's wider gap, since a charge whose orbital lies in the bands of Si can't be kept on it here."], "conventions": "Edges, levels and orbitals count from each functional's own valence edge of Si, where that layer comes nearest to the defect. A formation energy has the Fermi level there. Atoms keep their numbers in the clean stack. The near atoms' places count from the defect's centre, with z across the layers. Each is at its periodic image nearest that, so a bond may cross the cell's edge. An IAO charge is an atom's charge in our DFT code's intrinsic atomic orbitals.", "the_site_in_the_clean_stack_in_HSE06": {"atoms": [{"atom": "Si184", "bonds_angstrom": ["O 1.634", "O 1.640", "N 1.788", "N 1.793"], "bond_angles_degrees": [104.8, 105.4, 106.7, 106.7, 107.7, 124.1], "iao_charge": 1.65}]}, "band_edges_eV": {"HSE06": {"Si": {"valence": 0.0, "conduction": 1.13}, "amorphous SiO₂": {"valence": -3.8, "conduction": 3.67}}, "HISS": {"Si": {"valence": 0.0, "conduction": 1.41}, "amorphous SiO₂": {"valence": -4.3, "conduction": 4.25}}, "TASK": {"Si": {"valence": 0.0, "conduction": 1.0}, "amorphous SiO₂": {"valence": -3.6, "conduction": 4.89}}, "r²SCAN": {"Si": {"valence": 0.0, "conduction": 0.76}, "amorphous SiO₂": {"valence": -3.21, "conduction": 3.15}}, "G₀W₀ from HSE06, in the bulk crystal, on HSE06's scale, with no like correction to the defect's levels": {"known_error": "G₀W₀'s edges aren't shown to be better than the hybrids'. It has no vertex terms or vibrations, its gap of Si is 1.41 eV, or 26% over the 1.12 measured at room temperature, and a start from r²SCAN made seven crystals' gaps 6 to 15% narrower.", "Si": {"valence": -0.55, "conduction": 0.86}}}, "lowest held charges as the Fermi level rises through the gap of Si": {"HSE06": ["0"], "HISS": ["0"], "TASK": ["0"], "r²SCAN": ["0"]}, "charge_states": [{"charge": "0", "formation_energy_eV": {"HSE06": 0.0, "HISS": 0.0, "r²SCAN": 0.0}, "in_HSE06": {"net_spin_moment_mu_B": 0, "atoms": [{"atom": "Si184", "bonds_angstrom": {"O246": 1.634, "O227": 1.639, "N139": 1.788, "N141": 1.793}, "bond_angles_degrees": [104.8, 105.4, 106.7, 106.7, 107.7, 124.0], "iao_charge": 1.65, "iao_charge_in_the_clean_stack": 1.65}], "largest_move_of_a_host_atom_angstrom": {"within 5 Å": 0.0, "beyond": 0.0}, "included_correction_for_periodic_images_eV": 0.0, "near_atoms_angstrom": {"Si184": [0.0, 0.0, 0.0], "O246": [1.52, -0.45, -0.41], "O227": [0.13, 0.53, 1.55], "N139": [-0.98, -1.49, 0.09], "N141": [-0.42, 1.41, -1.03], "Si158": [2.64, 0.42, -1.17], "Si182": [0.62, -0.32, 2.84], "Si181": [-1.06, -2.4, 1.6], "Si174": [-1.98, -2.1, -1.2], "O189": [2.23, 1.99, -0.99], "Si131": [0.82, 2.67, -1.46], "O244": [0.01, -1.8, 2.63], "Si165": [-1.96, 1.89, -1.68], "O233": [-3.05, 0.18, 1.25], "O240": [-1.34, -1.59, -2.6], "O223": [-3.21, 1.04, -1.15], "O260": [2.22, -0.36, 2.94]}}, "change of HSE06's formation energy in a cell of twice the area, eV": 0.0}], "charges_tried_and_not_held": {"HSE06": {"−1": "an electron lay in the stack's own empty states, wholly or in part"}, "r²SCAN": {"−1": "an electron lay in the stack's own empty states, wholly or in part"}}, "run_times": ["r²SCAN relaxation in our DFT code, 4 runs (262 atoms): 54 to 619 s each on 16 vCPUs (AMD EPYC, Intel Xeon, Intel Xeon 6975P-C).", "search of the defect's forms with the learned potential PET-MAD, 2 runs (262 atoms): 205 to 349 s each on 16 vCPUs (AMD EPYC).", "r²SCAN single point with a search for lower states in our DFT code, 2 runs (262 atoms): 115 to 250 s each on 16 vCPUs (AMD EPYC, AMD EPYC 9755).", "r²SCAN rough single points on the proposed forms in our DFT code (262 atoms): 297 s on 16 vCPUs (Intel Xeon).", "relaxations with a learned potential, and not DFT, 2 runs (262 atoms): 8 to 9 s each on one shared H100.", "HSE06 relaxation in our DFT code, 2 runs (262 to 524 atoms): 19 to 30 s each on one H200.", "HSE06 single point with a search for lower states in our DFT code (262 atoms): 33 s on one H200.", "HSE06 relaxation in our DFT code, 2 runs (262 atoms): 391 to 1,822 s each on 16 vCPUs (Intel Xeon, Intel Xeon 6975P-C).", "HSE06 single point with a search for lower states in our DFT code (262 atoms): 759 s on 32 vCPUs (Intel Xeon).", "HISS single point with a search for lower states in our DFT code (262 atoms): 1,581 s on 32 vCPUs (Intel Xeon).", "HISS single point with a search for lower states in our DFT code (262 atoms): 62 s on one H200.", "TASK single point with a search for lower states in our DFT code, 2 runs (262 atoms): 135 to 154 s each on 16 vCPUs (AMD EPYC).", "HSE06 relaxation in our DFT code (524 atoms): 29 s on one H100."]}